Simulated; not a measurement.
{"formula": "TlBr", "space_group": "Pm-3m", "property": "sound speeds, the Debye temperature, and rough estimates of the thermal conductivity", "method": {"name": "Christoffel's equation for sound, starting from the crystal as relaxed in r²SCAN", "program": "dft", "run_in": "r²SCAN", "by_quantity": ["Debye temperature, longitudinal speed of sound, transverse speed of sound: r²SCAN, from the elastic constants"], "in_general": "The elastic constants, from strained cells in the ground state's own method, give the speeds and the Debye temperature. Cahill's model gives the conductivity of a glass, and Slack's formula a rough one for the crystal, with no scattering calculated and the anharmonicity guessed from Poisson's ratio. In our test on 51 measured crystals, with r²SCAN's elastic constants, Slack's was typically off by a factor of 2.6, either way. The ground state's own program gives the stresses. Our own scripts fit the elastic constants to them, and apply the published formulas."}, "values": {"longitudinal_sound_speed_of_a_polycrystal_in_km/s": 2.27, "shear_sound_speed_of_a_polycrystal_in_km/s": 1.18, "Debye_mean_of_the_sound_speeds_in_km/s": 1.31, "highest_sound_speed_in_any_direction_in_km/s": 2.39, "lowest_sound_speed_in_any_direction_in_km/s": 1.08, "acoustic_impedance_of_a_polycrystal_in_MRayl": 16.8, "Debye_temperature_from_the_elastic_constants_in_K": 123, "least_lattice_thermal_conductivity_at_300_K_by_Cahill's_model_in_W/(m_K)": 0.25, "lattice_thermal_conductivity_at_300_K_by_Slack's_formula_in_W/(m_K)": 1.5}, "structure": {"cell": {"a": 3.997}, "sites": [["Tl", "1a", 0, 0, 0], ["Br", "1b", 0.5, 0.5, 0.5]], "relaxed_in": "r²SCAN", "starting_structure": "a measured one from the Crystallography Open Database"}, "notes_on_the_results": {"notes": ["Sound, from the elastic constants by the DFT code's r²SCAN: in a polycrystal 2.27 km/s lengthwise and 1.18 in shear, from a bulk modulus of 24.6 GPa, a shear modulus of 10.2 GPa and a density of 7.39 g/cm³. Its acoustic impedance is 16.8 MRayl.", "The three waves' speeds in km/s are 2.39, 1.08 and 1.08 along a. Over all directions they range from 1.08 to 2.39.", "Debye temperature: 123 K, from a mean speed of 1.31 km/s, which is over the single crystal's directions and weights the slowest waves most.", "Cahill's model gives 0.25 W/(m K) at 300 K for the conductivity that its lattice would have as a glass, which is roughly the least that it could have.", "Slack's formula gives 1.5 W/(m K) at 300 K, for 2 atoms in the primitive cell and a Grüneisen parameter of 1.89, which is only guessed from Poisson's ratio, 0.32. No scattering of phonons was calculated."]}, "run_times": {"this_calculation": ["r²SCAN relaxation in a fixed cell for the elastic constants, 2 runs (2 atoms, 250 k-points, 1 step): 3 s each on 4 vCPUs (Intel Xeon)."]}}